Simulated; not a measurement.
{"material": "amorphous SiO₂/largely crystalline HfO₂ with an oxide layer of 75% B and 25% Lu", "family": "dipole layers between amorphous silica and largely crystalline hafnia", "design": {"dopant": "Lu", "codopant": "B", "share": 75}, "added_cations_1e14_per_cm2": {"B": 5.44, "Lu": 1.81}, "method": "Learned potentials made this structure. NEP89 quenched the two films, and PET-MAD relaxed them, and then, with every mass set to 25 u, melted the middle of the stack at 5000 K, held it at 3200 K for 4.5 ps, cooled it to 1400 K in 9 ps and then to 100 K, and relaxed it. r²SCAN at 500 eV (PAW, Γ point, dipole correction) then relaxed it for up to 12 steps, towards 0.12 eV/Å. Atoms tagged 0 stayed where the potentials put them, and those tagged 2 moved as one body. The undoped stacks' and crystalline oxides' values were calculated beforehand in the DFT code, with the same PAW files. A threshold shift is the vacuum step of a blank, which is the same stack with a layer of HfO₂, less this stack's.", "check_against_measurements": "This method missed its check: for six elements, differences between mean shifts were 0.32 V off, where 0.25 was allowed and predicting no change gives 0.44. That supports a large change's direction, and not its size. The other quantities are unchecked. No measured shift was compared for B. No measured shift was compared for Lu.", "limits": "There is no silicon channel, gate metal or fixed charge, and the layer was put at the interface by hand. The potentials have no explicit long-range electrostatics. PET-MAD's energies favour large dipoles more than r²SCAN's do, so it probably exaggerates differences between layers. The slab's free faces can set its gap. The melt's height is fixed by an assumed volume for each oxide, which the added thickness mostly repeats.", "note": "This is one small glass. Its step scatters from glass to glass by 0.6 to 1.2 V, depending on the layer, so only the mean of many is a prediction. A state's shares are as the DFT code divides it among the atoms, and another division would give other shares.", "zero_of_the_shifts": "The blank only adds HfO₂ to HfO₂, which should shift nothing, yet its vacuum step lies 0.26 ± 0.05 V from that of the stack with no layer, for an unknown cause. So the zero of these shifts is unsure by about that much, and those from the blank were mostly more negative than the measured ones. This layer's mean shift is negative from the blank and positive from the stack with no layer, so the calculation doesn't show which way it moves a threshold.", "threshold_shift_of_all_cells_V": {"mean": -0.133, "standard_error": 0.079, "cells": 128, "mean_from_the_stack_with_no_layer": 0.132}, "r2SCAN": {"vacuum_step_hafnia_less_silica_eV": -1.726, "slab_gap_eV": 3.566, "highest_filled_state_shares": {"Si": 0.01, "O": 0.93, "Hf": 0.01, "B": 0.02, "Lu": 0.03}, "lowest_empty_state_shares": {"Si": 0.0, "O": 0.38, "Hf": 0.61, "B": 0.0, "Lu": 0.0}, "threshold_shift_V": 0.2, "largest_force_left_eV_per_angstrom": 0.102, "dopants": {"B": {"effective_coordination_number": 2.95, "oxygen_bond_angstrom": 1.368, "share_of_its_oxygens_on_Si": 0.29, "share_of_its_oxygens_on_Hf": 0.53}, "Lu": {"effective_coordination_number": 5.56, "oxygen_bond_angstrom": 2.215, "share_of_its_oxygens_on_Si": 0.46, "share_of_its_oxygens_on_Hf": 0.46}}, "Si_O_Si_bridges": 43, "oxygens_on_one_Si": 10, "O_O_bonds": 0}, "structure_from_the_learned_potentials": {"cell_angstrom": [10.5, 10.5, 29.0], "elements": "Si Si O O Si O Si O Si Si O O O O O O Si O O Si O O Si O O O O O Si O O O O Si O O Si Si O O Si O Si Si O O Si Si O O O O O O Si O O O O O O O Si O O Si O Si Si O O Si O O O Hf Hf O Hf Hf O Hf Hf O O O O O O Hf O O O O O O O O O Hf Hf O O O Hf Hf O O O Hf O O O O Hf O Hf O O Hf Hf O Hf Hf Hf Hf O O O O O Hf O Hf O O O O O Hf O O O Hf B B O O B B Lu B O O O O O B O O Lu O O O", "tags": "10101111000111100010000110110000000110011110001110101001110001100001000111221222111212212211122122212112111212222121112212112121112222112121112211111111111111111111", "positions_angstrom": [[0.762, 3.841, 12.036], [3.743, 7.962, 6.334], [9.704, 7.5, 13.171], [6.683, 7.696, 8.229], [9.506, 6.294, 12.144], [1.224, 7.826, 9.655], [5.247, 9.756, 11.725], [2.717, 5.623, 9.399], [7.82, 4.75, 7.387], [2.595, 2.684, 7.664], [5.491, 1.182, 6.501], [3.466, 2.321, 15.366], [4.037, 5.863, 12.186], [5.076, 8.763, 14.96], [4.424, 0.501, 11.013], [7.615, 5.301, 8.906], [2.109, 6.927, 8.644], [10.08, 1.79, 8.5], [6.161, 6.641, 10.691], [6.416, 6.373, 9.114], [4.412, 10.348, 8.463], [3.906, 3.559, 7.983], [4.159, 0.345, 6.926], [8.391, 0.951, 11.486], [6.272, 4.089, 17.734], [9.396, 4.462, 7.224], [4.601, 3.474, 13.132], [6.279, 9.705, 10.44], [6.806, 7.455, 6.618], [1.114, 6.364, 7.512], [6.284, 1.548, 8.997], [2.072, 2.208, 9.1], [2.573, 7.153, 5.482], [4.028, 4.717, 9.104], [5.128, 5.672, 8.451], [0.154, 3.405, 10.584], [10.103, 8.069, 9.795], [6.64, 1.864, 7.432], [7.368, 5.939, 6.362], [2.35, 3.817, 11.913], [10.413, 1.697, 14.267], [0.421, 2.846, 13.266], [9.829, 0.26, 11.508], [9.496, 8.738, 6.69], [3.752, 9.564, 6.034], [1.523, 3.654, 6.99], [4.547, 3.307, 14.746], [0.59, 2.103, 9.723], [4.508, 4.001, 10.478], [0.493, 5.216, 5.294], [10.155, 8.737, 15.093], [6.892, 3.44, 7.155], [8.231, 5.402, 12.618], [9.544, 8.254, 8.251], [1.056, 6.641, 5.92], [9.434, 6.807, 10.589], [9.806, 9.298, 10.803], [0.621, 0.916, 10.8], [3.296, 7.754, 7.899], [2.926, 1.389, 6.773], [8.011, 1.134, 7.034], [10.126, 0.42, 13.188], [3.866, 4.274, 11.948], [10.473, 7.84, 5.737], [5.292, 7.533, 6.002], [9.605, 1.288, 7.006], [10.063, 10.273, 6.624], [5.385, 0.362, 9.647], [0.107, 3.94, 6.286], [7.954, 8.522, 6.147], [10.096, 2.412, 5.898], [5.351, 6.791, 12.097], [4.333, 4.823, 15.418], [7.542, 4.955, 14.871], [1.952, 4.051, 21.889], [8.671, 0.55, 23.27], [10.108, 0.586, 19.482], [4.67, 7.556, 21.695], [3.425, 0.552, 23.28], [6.086, 2.302, 22.17], [3.283, 6.584, 16.699], [1.807, 5.979, 18.4], [2.712, 0.362, 19.604], [9.922, 4.055, 21.684], [3.567, 2.115, 18.985], [9.921, 0.553, 21.688], [4.721, 2.306, 23.646], [8.515, 9.787, 19.834], [4.67, 0.556, 21.692], [0.838, 5.802, 22.17], [0.732, 1.009, 15.496], [2.652, 9.391, 16.243], [0.749, 2.222, 20.117], [9.92, 7.554, 21.685], [1.951, 7.554, 21.89], [0.941, 9.53, 20.106], [9.969, 2.305, 23.644], [7.529, 9.303, 23.694], [7.528, 5.798, 23.699], [9.882, 8.023, 19.238], [6.086, 9.302, 22.172], [1.469, 0.689, 18.107], [0.573, 3.606, 15.861], [2.278, 2.303, 23.706], [4.67, 7.675, 19.674], [4.263, 8.511, 16.735], [9.104, 4.066, 17.29], [2.279, 9.303, 23.705], [3.556, 9.209, 18.856], [3.423, 7.553, 23.282], [7.2, 0.552, 21.879], [4.671, 4.06, 21.695], [1.95, 0.553, 21.892], [5.732, 5.722, 19.965], [0.838, 2.302, 22.174], [6.049, 2.206, 19.986], [7.087, 5.874, 18.418], [3.162, 6.384, 19.662], [9.97, 9.299, 23.645], [8.674, 7.549, 23.271], [9.732, 3.848, 19.604], [7.527, 2.3, 23.693], [6.967, 0.43, 19.284], [0.713, 9.611, 16.437], [0.837, 9.302, 22.173], [7.594, 3.302, 16.002], [7.201, 4.053, 21.88], [5.568, 7.291, 17.922], [8.24, 5.028, 19.724], [0.764, 4.114, 18.109], [7.197, 7.55, 21.886], [3.423, 4.052, 23.281], [9.969, 5.8, 23.642], [8.674, 4.05, 23.269], [3.406, 4.44, 17.626], [5.922, 9.348, 20.102], [4.72, 5.803, 23.656], [8.165, 9.177, 13.836], [2.277, 5.803, 23.701], [4.901, 3.66, 19.269], [0.854, 7.636, 17.854], [8.716, 2.024, 19.368], [4.722, 9.305, 23.651], [6.083, 5.8, 22.178], [5.706, 9.825, 14.502], [9.305, 8.489, 14.039], [0.296, 5.342, 12.308], [6.259, 6.406, 13.398], [3.742, 5.286, 16.54], [7.342, 5.583, 13.657], [2.14, 2.434, 16.9], [6.456, 0.366, 16.666], [5.735, 10.34, 13.192], [6.445, 0.188, 15.304], [5.752, 10.072, 17.512], [8.468, 7.248, 18.213], [0.416, 5.909, 19.912], [10.436, 3.974, 16.945], [7.223, 1.328, 17.259], [9.891, 9.738, 17.92], [7.807, 0.67, 13.467], [6.018, 2.719, 15.053], [4.731, 8.295, 12.109], [8.862, 2.086, 14.802]]}, "structure_after_r2SCAN": {"cell_angstrom": [10.5, 10.5, 29.0], "elements": "Si Si O O Si O Si O Si Si O O O O O O Si O O Si O O Si O O O O O Si O O O O Si O O Si Si O O Si O Si Si O O Si Si O O O O O O Si O O O O O O O Si O O Si O Si Si O O Si O O O Hf Hf O Hf Hf O Hf Hf O O O O O O Hf O O O O O O O O O Hf Hf O O O Hf Hf O O O Hf O O O O Hf O Hf O O Hf Hf O Hf Hf Hf Hf O O O O O Hf O Hf O O O O O Hf O O O Hf B B O O B B Lu B O O O O O B O O Lu O O O", "tags": "10101111000111100010000110110000000110011110001110101001110001100001000111221222111212212211122122212112111212222121112212112121112222112121112211111111111111111111", "positions_angstrom": [[0.785, 3.932, 11.945], [3.743, 7.962, 6.334], [9.702, 7.533, 13.156], [6.683, 7.696, 8.229], [9.521, 6.344, 12.109], [1.232, 7.828, 9.655], [5.249, 9.767, 11.683], [2.718, 5.622, 9.402], [7.82, 4.75, 7.387], [2.595, 2.684, 7.664], [5.491, 1.182, 6.501], [3.534, 2.415, 15.274], [4.048, 5.881, 12.157], [5.268, 8.77, 14.856], [4.418, 0.506, 10.987], [7.615, 5.301, 8.906], [2.109, 6.927, 8.644], [10.08, 1.79, 8.5], [6.17, 6.66, 10.682], [6.416, 6.373, 9.114], [4.412, 10.348, 8.463], [3.906, 3.559, 7.983], [4.159, 0.345, 6.926], [8.445, 1.007, 11.356], [6.356, 4.182, 17.576], [9.396, 4.462, 7.224], [4.66, 3.477, 13.034], [6.286, 9.708, 10.409], [6.806, 7.455, 6.618], [1.114, 6.364, 7.512], [6.284, 1.548, 8.997], [2.072, 2.208, 9.1], [2.573, 7.153, 5.482], [4.028, 4.717, 9.104], [5.128, 5.672, 8.451], [0.169, 3.484, 10.503], [10.117, 8.092, 9.781], [6.64, 1.864, 7.432], [7.368, 5.939, 6.362], [2.373, 3.837, 11.875], [10.44, 1.8, 14.168], [0.383, 2.942, 13.147], [9.872, 0.301, 11.457], [9.496, 8.738, 6.69], [3.752, 9.564, 6.034], [1.523, 3.654, 6.99], [4.63, 3.369, 14.644], [0.592, 2.142, 9.702], [4.546, 4.0, 10.453], [0.493, 5.216, 5.294], [10.174, 8.91, 14.959], [6.892, 3.44, 7.155], [8.265, 5.431, 12.585], [9.544, 8.254, 8.251], [1.056, 6.641, 5.92], [9.407, 6.857, 10.565], [9.872, 9.334, 10.783], [0.666, 0.978, 10.793], [3.296, 7.754, 7.899], [2.926, 1.389, 6.773], [8.011, 1.134, 7.034], [10.141, 0.512, 13.123], [3.885, 4.296, 11.899], [10.473, 7.84, 5.737], [5.292, 7.533, 6.002], [9.605, 1.288, 7.006], [10.063, 10.273, 6.624], [5.386, 0.366, 9.631], [0.107, 3.94, 6.286], [7.954, 8.522, 6.147], [10.096, 2.412, 5.898], [5.354, 6.818, 12.074], [4.429, 4.902, 15.261], [7.575, 5.052, 14.84], [2.057, 4.204, 21.669], [8.777, 0.703, 23.051], [10.198, 0.755, 19.269], [4.776, 7.709, 21.476], [3.53, 0.705, 23.06], [6.191, 2.455, 21.95], [3.368, 6.698, 16.49], [1.898, 6.146, 18.19], [2.802, 0.489, 19.408], [10.028, 4.208, 21.465], [3.653, 2.249, 18.815], [10.027, 0.706, 21.469], [4.826, 2.459, 23.427], [8.617, 9.939, 19.638], [4.776, 0.709, 21.473], [0.944, 5.955, 21.951], [0.815, 1.156, 15.374], [2.754, 9.519, 15.984], [0.873, 2.37, 19.892], [10.025, 7.707, 21.466], [2.056, 7.707, 21.671], [1.035, 9.696, 19.898], [10.074, 2.458, 23.425], [7.634, 9.456, 23.475], [7.634, 5.951, 23.48], [9.956, 8.2, 19.021], [6.191, 9.455, 21.953], [1.577, 0.795, 17.902], [0.614, 3.748, 15.667], [2.384, 2.456, 23.486], [4.784, 7.796, 19.462], [4.32, 8.622, 16.563], [9.167, 4.262, 17.111], [2.385, 9.456, 23.485], [3.63, 9.316, 18.665], [3.529, 7.706, 23.062], [7.306, 0.705, 21.659], [4.776, 4.213, 21.475], [2.056, 0.706, 21.672], [5.851, 5.867, 19.747], [0.943, 2.455, 21.954], [6.138, 2.364, 19.786], [7.2, 6.006, 18.17], [3.257, 6.528, 19.449], [10.075, 9.452, 23.425], [8.78, 7.702, 23.052], [9.817, 4.032, 19.396], [7.633, 2.453, 23.474], [7.037, 0.567, 19.122], [0.814, 9.729, 16.26], [0.942, 9.455, 21.954], [7.642, 3.369, 15.929], [7.306, 4.206, 21.66], [5.676, 7.412, 17.707], [8.351, 5.235, 19.531], [0.838, 4.292, 17.896], [7.303, 7.703, 21.667], [3.529, 4.205, 23.062], [10.075, 5.953, 23.422], [8.779, 4.203, 23.05], [3.488, 4.576, 17.462], [6.02, 9.476, 19.894], [4.826, 5.956, 23.437], [8.192, 9.295, 13.664], [2.383, 5.956, 23.482], [4.968, 3.81, 19.09], [0.957, 7.814, 17.648], [8.824, 2.209, 19.172], [4.828, 9.458, 23.431], [6.189, 5.953, 21.958], [5.852, 9.852, 14.399], [9.318, 8.602, 13.926], [0.349, 5.437, 12.228], [6.291, 6.46, 13.352], [3.827, 5.395, 16.364], [7.376, 5.647, 13.616], [2.179, 2.583, 16.769], [6.534, 0.468, 16.534], [5.796, 10.38, 13.106], [6.562, 0.248, 15.188], [5.767, 10.242, 17.381], [8.564, 7.406, 17.991], [0.526, 6.059, 19.714], [10.495, 4.156, 16.744], [7.326, 1.42, 17.118], [9.97, 9.905, 17.719], [7.831, 0.823, 13.333], [6.098, 2.768, 14.939], [4.719, 8.318, 12.082], [8.906, 2.171, 14.727]]}, "run_times": ["melt and quench of 2 cells with the learned potential PET-MAD, 64 runs (164 atoms): 1,990 to 3,538 s each on 4 vCPUs (AMD EPYC, Intel Xeon).", "r²SCAN relaxation, 128 runs (164 atoms): 103 to 1,039 s each on 16 vCPUs (AMD EPYC, Intel Xeon).", "HSE06 single point, 4 runs (164 atoms): 439 to 869 s each on 16 vCPUs (AMD EPYC, Intel Xeon)."]}